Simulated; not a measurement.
{"formula": "MgNiSi2", "space_group": "Cmcm", "property": "relaxed structure and formation energy", "method": {"name": "r²SCAN", "program": "dft", "known_error": "On alloys and other crystals with few anions or none in our tests, it missed measured formation enthalpies by 0.05 eV per atom and volumes by 1.5% on average. Its competing phases and elements may have used any of our builds. Put on one zero, their energies agreed within 0.13 meV per atom in nine of ten, but about one magnetic run in fifty ended in another state."}, "notes": ["A learned potential took the relaxation's first steps, and DFT finished it. No distortion of lower symmetry was looked for, except any that an order of spins or orbitals brings, so the crystal may be unstable against one.", "The hull is built from a list of measured and predicted phases of these elements, in the same method. Most of those were relaxed by a learned potential and then loosely by DFT, which in a few left the potential's cell as it was.", "In our tests the cohesive energies of 22 transition metals missed by 0.4 eV per atom on average, and a compound carries its elements' errors in proportion.", "The states at the Fermi level are averaged over about 0.1 eV.", "The formation energy is relative to hcp Mg, ferromagnetic fcc Ni and diamond Si."], "caution": "Some of these results are doubtful; see the notes after them.", "structure": {"cell": {"a": 3.682, "b": 8.921, "c": 6.743}, "sites": [["Mg", "4c", 0, 0.0656, 0.25], ["Ni", "4c", 0, 0.7855, 0.25], ["Si", "8f", 0, 0.3547, 0.0484]], "relaxed_in": "r²SCAN", "before_relaxation": {"source": "a calculated one from the Alexandria database", "space_group": "Cmcm", "cell": {"a": 3.756, "b": 8.911, "c": 6.755}, "sites": [["Mg", "4c", 0, 0.0682, 0.25], ["Ni", "4c", 0, 0.787, 0.25], ["Si", "8f", 0, 0.3584, 0.0489]]}}, "values": {"formation_energy_eV_per_atom": -0.273, "energy_above_hull_meV_per_atom": 64, "cohesive_energy_eV_per_atom": 4.2, "band_gap_eV": 0.0, "states_at_fermi_level_per_eV_per_atom": 0.27, "unenhanced_sommerfeld_coefficient_mJ_per_K2_per_mol_of_atoms": 0.64, "density_g_per_cm3": 4.17, "volume_Å3_per_atom": 13.84, "magnetic_order": "none", "dimensions_of_bonding": 3, "is_polar": false, "nearest_neighbours_Å": {"Ni–Si": 2.37, "Mg–Ni": 2.5}, "neighbours": {"Mg": "3 Ni (1 at 2.50 and 2 at 2.69 Å) and 10 Si (4 at 2.82, 2 at 2.92 and 4 at 2.96 Å)", "Ni": "6 Si at 2.37 Å and 3 Mg (1 at 2.50 and 2 at 2.69 Å)", "Si": "3 Ni at 2.37 Å, 4 Si (1 at 2.67, 2 at 2.70 and 1 at 2.72 Å) and 5 Mg (2 at 2.82, 1 at 2.92 and 2 at 2.96 Å)"}, "shortest_distances_of_other_pairs_Å": {"Mg–Mg": 3.57, "Ni–Ni": 3.68}, "lowest_mixture_of_other_formulas": [{"formula": "MgNi3Si6", "space_group": "R-3m", "share_of_atoms": 0.625, "formation_energy_eV_per_atom": -0.349, "structure_is_by_analogy": true}, {"formula": "Mg2Si", "space_group": "Fm-3m", "share_of_atoms": 0.188, "formation_energy_eV_per_atom": -0.204, "structure_is_from": "the Materials Project"}, {"formula": "MgNiSi", "space_group": "Pnma", "share_of_atoms": 0.188, "formation_energy_eV_per_atom": -0.431, "structure_is_by_analogy": true}], "energy_above_that_mixture_meV_per_atom": 64}, "notes_on_the_results": {"notes": ["Another structure of this formula, one from Alexandria in space group P2_1/m, lies 29 meV per atom below the crystal. That structure has a formation energy of −0.302 eV per atom and 14.7 Å³ per atom, and is listed with 8 atoms in its primitive cell. On its own mesh of k-points, that structure's gap is zero in r²SCAN.", "No lower state came from starting with parallel spins.", "Its electrons could fill whole bands, but these overlap the next by at least 1.85 eV."]}, "run_times": {"relaxation_and_ground_state": ["The learned potential PET-OMat, first guess at the structure, which DFT may not use (8 atoms): 10 s on 4 vCPUs (AMD EPYC).", "r²SCAN single point, 5 runs (8 atoms): from 16 s (80 k-points, spin-polarised) to 24 s (288 k-points, spin-polarised, light settings) on 4 vCPUs (Intel Xeon), summing to 93 s.", "r²SCAN relaxation, 2 runs (8 atoms, 7 steps): 5 s (400 k-points) and 16 s (800 k-points) on 16 vCPUs.", "r²SCAN single point with band energies (8 atoms, 480 k-points, bands at 315 k-points): 9 s on 16 vCPUs (Intel Xeon).", "Together these used 15 vCPU-minutes."]}}